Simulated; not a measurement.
{"material": "amorphous SiO₂/largely crystalline HfO₂ with an oxide layer of 50% Ba and 50% La", "family": "dipole layers between amorphous silica and largely crystalline hafnia", "design": {"dopant": "Ba", "codopant": "La", "share": 50}, "added_cations_1e14_per_cm2": {"Ba": 3.63, "La": 3.63}, "method": "Learned potentials made this structure. NEP89 quenched the two films, and PET-MAD relaxed them, and then, with every mass set to 25 u, melted the middle of the stack at 5000 K, held it at 3200 K for 4.5 ps, cooled it to 1400 K in 9 ps and then to 100 K, and relaxed it. r²SCAN at 500 eV (PAW, Γ point, dipole correction) then relaxed it for up to 12 steps, towards 0.12 eV/Å. Atoms tagged 0 stayed where the potentials put them, and those tagged 2 moved as one body. The undoped stacks' and crystalline oxides' values were calculated beforehand in the DFT code, with the same PAW files. A threshold shift is the vacuum step of a blank, which is the same stack with a layer of HfO₂, less this stack's.", "check_against_measurements": "This method missed its check: for six elements, differences between mean shifts were 0.32 V off, where 0.25 was allowed and predicting no change gives 0.44. That supports a large change's direction, and not its size. The other quantities are unchecked. No measured shift was compared for Ba.", "limits": "There is no silicon channel, gate metal or fixed charge, and the layer was put at the interface by hand. The potentials have no explicit long-range electrostatics. PET-MAD's energies favour large dipoles more than r²SCAN's do, so it probably exaggerates differences between layers. The slab's free faces can set its gap. The melt's height is fixed by an assumed volume for each oxide, which the added thickness mostly repeats.", "note": "This is one small glass. Its step scatters from glass to glass by 0.6 to 1.2 V, depending on the layer, so only the mean of many is a prediction. A state's shares are as the DFT code divides it among the atoms, and another division would give other shares.", "zero_of_the_shifts": "The blank only adds HfO₂ to HfO₂, which should shift nothing, yet its vacuum step lies 0.26 ± 0.05 V from that of the stack with no layer, for an unknown cause. So the zero of these shifts is unsure by about that much, and those from the blank were mostly more negative than the measured ones.", "threshold_shift_of_all_cells_V": {"mean": -1.017, "standard_error": 0.071, "cells": 128, "mean_from_the_stack_with_no_layer": -0.752}, "r2SCAN": {"vacuum_step_hafnia_less_silica_eV": -0.557, "slab_gap_eV": 4.131, "highest_filled_state_shares": {"O": 0.92, "Si": 0.0, "Hf": 0.05, "Ba": 0.02, "La": 0.01}, "lowest_empty_state_shares": {"O": 0.57, "Si": 0.12, "Hf": 0.01, "Ba": 0.14, "La": 0.17}, "threshold_shift_V": -0.865, "largest_force_left_eV_per_angstrom": 0.116, "dopants": {"Ba": {"effective_coordination_number": 5.18, "oxygen_bond_angstrom": 2.668, "share_of_its_oxygens_on_Si": 0.6, "share_of_its_oxygens_on_Hf": 0.45}, "La": {"effective_coordination_number": 4.74, "oxygen_bond_angstrom": 2.408, "share_of_its_oxygens_on_Si": 0.54, "share_of_its_oxygens_on_Hf": 0.31}}, "Si_O_Si_bridges": 41, "oxygens_on_one_Si": 14, "O_O_bonds": 0}, "structure_from_the_learned_potentials": {"cell_angstrom": [10.5, 10.5, 30.0], "elements": "O O Si O O O O O O Si Si O Si Si Si O O O Si O O O Si O O O Si Si O O Si O O O Si O Si O O Si O O O O O Si O Si O Si Si O O Si Si Si O O O O O Si O O O O Si Si O O O O Hf Hf O Hf O O Hf O Hf O O Hf Hf O Hf O Hf O O O O O O Hf O O O O O Hf O Hf O O Hf Hf O O Hf O O O O O O O O O Hf O O O O Hf O O Hf Hf Hf O O Hf O Hf Hf O O O O O Hf O Ba O O O O O O Ba O La O Ba O O Ba La La La", "tags": "100001000111110101000100000111101001000111011101100111001001000100101010111212121111222121222211111122111121212122212122121122121111222222221122111111111111111111", "positions_angstrom": [[5.029, 4.026, 10.314], [2.27, 1.735, 8.556], [4.449, 5.534, 6.359], [8.019, 7.15, 5.366], [8.524, 3.012, 6.591], [0.02, 2.739, 10.924], [5.318, 6.712, 5.618], [0.569, 9.319, 8.806], [6.514, 10.289, 7.856], [2.829, 0.729, 9.768], [2.31, 8.068, 12.259], [5.905, 8.491, 9.891], [9.589, 4.819, 17.044], [4.407, 0.0, 12.084], [6.81, 8.898, 8.674], [5.203, 7.028, 11.74], [5.598, 1.404, 5.993], [8.339, 9.079, 9.316], [6.651, 0.181, 6.258], [6.735, 7.722, 7.564], [9.37, 0.597, 8.01], [5.882, 9.726, 12.079], [8.494, 4.187, 7.703], [1.124, 5.967, 8.482], [9.398, 8.479, 7.057], [2.342, 7.92, 7.335], [1.857, 1.486, 6.968], [9.69, 3.998, 10.359], [1.646, 0.712, 10.906], [0.59, 1.73, 13.229], [0.764, 0.285, 17.099], [7.057, 4.287, 8.404], [2.592, 2.966, 11.601], [2.818, 5.676, 6.265], [5.484, 4.293, 8.748], [0.359, 9.458, 16.314], [4.62, 2.615, 6.491], [8.17, 0.663, 5.822], [8.886, 5.684, 7.287], [4.598, 6.234, 13.01], [1.053, 8.483, 13.133], [3.13, 6.965, 13.222], [1.88, 10.378, 6.737], [5.722, 6.14, 14.13], [10.092, 6.356, 17.416], [1.429, 6.027, 10.072], [4.791, 5.529, 7.954], [1.198, 2.043, 11.786], [4.219, 4.697, 12.586], [1.972, 9.331, 7.97], [1.638, 6.504, 7.015], [9.255, 3.841, 18.375], [4.507, 1.006, 13.292], [3.595, 4.16, 11.195], [9.27, 1.555, 6.687], [6.573, 7.714, 5.944], [0.113, 5.337, 10.701], [0.367, 1.914, 6.41], [4.869, 4.063, 5.759], [7.758, 3.344, 13.739], [4.868, 2.918, 8.093], [9.285, 6.987, 6.405], [3.149, 9.836, 8.962], [7.694, 7.815, 11.982], [9.59, 3.572, 8.731], [6.321, 9.27, 5.472], [6.244, 8.242, 11.461], [9.541, 9.507, 8.313], [3.33, 9.29, 12.018], [3.066, 2.214, 6.171], [2.783, 5.188, 10.292], [0.346, 6.641, 6.013], [4.881, 4.427, 20.593], [8.422, 4.55, 20.447], [10.17, 0.564, 20.928], [3.122, 0.75, 23.097], [6.606, 0.582, 20.97], [8.372, 9.841, 22.618], [4.944, 9.844, 20.44], [6.621, 7.436, 24.631], [10.072, 1.866, 19.231], [3.402, 3.138, 20.653], [10.156, 5.766, 20.878], [6.565, 1.698, 18.85], [10.122, 5.997, 23.108], [3.118, 4.623, 24.582], [8.375, 3.332, 24.204], [1.499, 7.9, 19.368], [4.873, 8.584, 24.202], [6.633, 3.374, 19.988], [1.373, 7.113, 22.816], [4.871, 1.868, 22.811], [4.872, 7.115, 22.813], [3.12, 9.873, 24.565], [3.28, 6.905, 16.967], [8.389, 9.763, 20.474], [3.646, 3.42, 16.533], [10.111, 1.484, 17.097], [8.807, 8.653, 18.748], [8.189, 6.096, 19.204], [10.12, 7.435, 24.631], [3.122, 5.996, 23.108], [3.057, 10.483, 20.903], [1.642, 4.069, 20.527], [1.457, 2.526, 19.105], [10.034, 3.235, 20.719], [6.621, 6.0, 23.105], [1.922, 3.242, 17.275], [10.126, 2.183, 24.624], [2.06, 1.168, 16.653], [8.372, 8.587, 24.203], [6.609, 7.559, 17.319], [8.377, 4.592, 22.625], [1.376, 1.867, 22.806], [1.368, 9.839, 22.618], [6.521, 2.264, 17.028], [6.624, 9.879, 24.574], [5.076, 0.412, 18.746], [4.877, 9.84, 22.619], [10.127, 4.625, 24.582], [1.236, 9.635, 20.498], [3.122, 2.18, 24.631], [6.576, 5.72, 21.046], [6.733, 8.606, 20.507], [4.868, 4.589, 22.625], [4.871, 3.332, 24.206], [10.029, 8.528, 20.919], [6.622, 4.626, 24.576], [3.112, 6.693, 18.831], [6.389, 7.117, 19.201], [10.021, 7.148, 19.368], [3.116, 5.698, 20.94], [8.371, 7.116, 22.814], [10.124, 0.748, 23.098], [6.622, 2.186, 24.627], [1.372, 8.583, 24.202], [6.622, 0.75, 23.099], [3.124, 7.433, 24.634], [10.121, 9.877, 24.573], [8.373, 1.867, 22.811], [0.789, 0.03, 18.733], [1.907, 4.952, 18.69], [1.375, 3.332, 24.204], [1.372, 4.588, 22.623], [4.535, 1.0, 15.917], [0.411, 4.134, 16.255], [8.446, 4.832, 15.911], [9.082, 7.516, 14.473], [4.451, 8.091, 19.567], [1.767, 7.427, 10.837], [8.314, 4.247, 11.126], [5.713, 4.907, 16.45], [8.499, 10.482, 14.597], [9.283, 2.195, 14.908], [4.224, 0.872, 10.649], [1.352, 7.134, 15.48], [8.319, 0.776, 19.022], [4.964, 5.57, 18.912], [6.642, 2.365, 11.825], [8.013, 5.628, 13.458], [8.427, 8.681, 16.397], [9.386, 9.22, 12.981]]}, "structure_after_r2SCAN": {"cell_angstrom": [10.5, 10.5, 30.0], "elements": "O O Si O O O O O O Si Si O Si Si Si O O O Si O O O Si O O O Si Si O O Si O O O Si O Si O O Si O O O O O Si O Si O Si Si O O Si Si Si O O O O O Si O O O O Si Si O O O O Hf Hf O Hf O O Hf O Hf O O Hf Hf O Hf O Hf O O O O O O Hf O O O O O Hf O Hf O O Hf Hf O O Hf O O O O O O O O O Hf O O O O Hf O O Hf Hf Hf O O Hf O Hf Hf O O O O O Hf O Ba O O O O O O Ba O La O Ba O O Ba La La La", "tags": "100001000111110101000100000111101001000111011101100111001001000100101010111212121111222121222211111122111121212122212122121122121111222222221122111111111111111111", "positions_angstrom": [[5.026, 3.99, 10.311], [2.27, 1.735, 8.556], [4.449, 5.534, 6.359], [8.019, 7.15, 5.366], [8.524, 3.012, 6.591], [0.1, 2.75, 10.874], [5.318, 6.712, 5.618], [0.569, 9.319, 8.806], [6.514, 10.289, 7.856], [2.849, 0.729, 9.757], [2.395, 8.05, 12.184], [5.895, 8.525, 9.881], [9.945, 4.775, 16.91], [4.454, 0.001, 12.03], [6.81, 8.898, 8.674], [5.306, 6.971, 11.647], [5.598, 1.404, 5.993], [8.337, 9.089, 9.308], [6.651, 0.181, 6.258], [6.735, 7.722, 7.564], [9.37, 0.597, 8.01], [5.914, 9.704, 12.069], [8.494, 4.187, 7.703], [1.124, 5.967, 8.482], [9.398, 8.479, 7.057], [2.342, 7.92, 7.335], [1.857, 1.486, 6.968], [9.736, 3.994, 10.355], [1.66, 0.676, 10.865], [0.409, 1.493, 13.116], [1.061, 0.22, 16.898], [7.057, 4.287, 8.404], [2.587, 2.892, 11.726], [2.818, 5.676, 6.265], [5.484, 4.293, 8.748], [0.566, 9.43, 16.102], [4.62, 2.615, 6.491], [8.17, 0.663, 5.822], [8.886, 5.684, 7.287], [4.687, 6.216, 12.934], [1.113, 8.412, 13.03], [3.249, 6.99, 13.155], [1.88, 10.378, 6.737], [5.834, 6.161, 14.031], [10.371, 6.325, 17.285], [1.468, 5.976, 10.063], [4.791, 5.529, 7.954], [1.17, 1.953, 11.793], [4.221, 4.69, 12.569], [1.972, 9.331, 7.97], [1.638, 6.504, 7.015], [9.617, 3.778, 18.225], [4.574, 1.034, 13.211], [3.582, 4.067, 11.22], [9.27, 1.555, 6.687], [6.573, 7.714, 5.944], [0.117, 5.362, 10.7], [0.367, 1.914, 6.41], [4.869, 4.063, 5.759], [7.536, 3.392, 13.772], [4.868, 2.918, 8.093], [9.285, 6.987, 6.405], [3.149, 9.836, 8.962], [7.78, 7.864, 11.916], [9.59, 3.572, 8.731], [6.321, 9.27, 5.472], [6.306, 8.236, 11.436], [9.541, 9.507, 8.313], [3.369, 9.306, 11.95], [3.066, 2.214, 6.171], [2.736, 5.012, 10.255], [0.346, 6.641, 6.013], [5.198, 4.313, 20.439], [8.76, 4.44, 20.296], [10.51, 0.468, 20.761], [3.459, 0.654, 22.932], [6.938, 0.514, 20.776], [8.709, 9.745, 22.453], [5.268, 9.747, 20.264], [6.958, 7.34, 24.467], [10.423, 1.773, 19.085], [3.728, 3.033, 20.521], [10.513, 5.655, 20.727], [6.928, 1.584, 18.708], [10.458, 5.901, 22.943], [3.455, 4.527, 24.417], [8.712, 3.237, 24.04], [1.835, 7.806, 19.22], [5.21, 8.488, 24.037], [6.972, 3.282, 19.796], [1.71, 7.017, 22.651], [5.207, 1.772, 22.646], [5.209, 7.02, 22.649], [3.457, 9.778, 24.4], [3.558, 6.731, 16.793], [8.716, 9.671, 20.324], [3.999, 3.275, 16.53], [10.49, 1.49, 16.948], [9.071, 8.533, 18.652], [8.532, 6.006, 19.103], [10.457, 7.34, 24.466], [3.459, 5.9, 22.943], [3.392, 10.388, 20.725], [1.966, 3.972, 20.376], [1.8, 2.42, 18.962], [10.357, 3.131, 20.574], [6.958, 5.904, 22.94], [2.215, 3.124, 17.118], [10.463, 2.087, 24.46], [2.397, 1.048, 16.485], [8.709, 8.491, 24.038], [6.874, 7.364, 17.218], [8.714, 4.496, 22.46], [1.713, 1.771, 22.641], [1.704, 9.743, 22.453], [7.052, 2.092, 16.826], [6.961, 9.783, 24.409], [5.457, 0.298, 18.546], [5.214, 9.744, 22.454], [10.464, 4.529, 24.418], [1.573, 9.553, 20.315], [3.459, 2.084, 24.467], [6.885, 5.617, 20.885], [7.04, 8.523, 20.401], [5.204, 4.493, 22.461], [5.208, 3.236, 24.042], [10.368, 8.444, 20.771], [6.959, 4.53, 24.411], [3.428, 6.583, 18.666], [6.708, 6.998, 19.127], [10.351, 7.058, 19.257], [3.454, 5.596, 20.779], [8.707, 7.02, 22.649], [10.461, 0.652, 22.934], [6.959, 2.09, 24.463], [1.709, 8.487, 24.038], [6.959, 0.654, 22.935], [3.461, 7.337, 24.469], [10.458, 9.781, 24.408], [8.71, 1.771, 22.647], [1.086, -0.08, 18.535], [2.209, 4.857, 18.553], [1.712, 3.236, 24.039], [1.709, 4.492, 22.458], [4.843, 0.917, 15.776], [0.779, 4.164, 16.123], [8.761, 4.732, 15.808], [9.217, 7.476, 14.365], [4.775, 8.006, 19.387], [1.92, 7.37, 10.76], [8.366, 4.223, 11.14], [5.946, 4.89, 16.293], [8.42, 10.404, 14.673], [8.906, 2.175, 15.176], [4.26, 0.888, 10.602], [1.558, 7.063, 15.359], [8.67, 0.674, 18.844], [5.271, 5.472, 18.77], [6.699, 2.321, 11.789], [8.133, 5.623, 13.341], [8.621, 8.563, 16.342], [9.502, 9.327, 13.016]]}, "run_times": ["melt and quench of 2 cells with the learned potential PET-MAD, 64 runs (162 atoms): 1,986 to 5,332 s each on 4 vCPUs (AMD EPYC, Intel Xeon).", "r²SCAN relaxation, 128 runs (162 atoms): 138 to 1,000 s each on 16 vCPUs (AMD EPYC, Intel Xeon).", "HSE06 single point, 4 runs (162 atoms): 457 to 751 s each on 16 vCPUs (AMD EPYC)."]}